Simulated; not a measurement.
{"formula": "Ca5Mg", "space_group": "Cmmm", "property": "optical response and colour of a metal", "method": {"name": "r²SCAN", "program": "dft", "known_error": "In our tests on 21 metals, its reflectance near 633 nm missed the measured one by 4 percentage points in the median, but by 19 to 28 in copper, TiN and AuAl₂, and in an earlier test by 38 in VN."}, "notes": ["The spectrum is that of independent particles, without local fields or spin–orbit coupling. The free electrons' damping isn't calculated, but taken as 0.1 eV. The transitions between bands are smeared by 0.1 eV, and their lifetimes, which would smooth peaks and dips, are left out.", "A reflectance is a flat surface's at normal incidence, and the colour is that of its mirror reflection in daylight. They and ε are means over polarisations. The film is free-standing and has that mean ε, and the sunlight is AM1.5G. The sphere is far smaller than the wavelength, and a value for a range is a mean over photon energy.", "The lowest plasmon is taken as the first energy at which ε₁ rises through zero with an ε₂ under 2, or under 5 if that zero is sharp. The strongest peak of energy loss can lie far higher."], "caution": "The crystal's structure or ground state is in some doubt; see the notes after the results.", "values": {"unscreened_plasma_energy_of_free_electrons_eV": 3.83, "least_unscreened_plasma_energy_over_polarisations_eV": 3.6, "polarisation_of_plasmon_and_onset": "along c", "lowest_plasmon_eV": 4.36, "interband_onset_eV": null, "width_of_clear_window_above_plasmon_eV": 0.0, "reflectance_percent": {"450 nm": 67, "550 nm": 76, "633 nm": 78, "650 nm": 78}, "permittivity_at_633_nm": {"ε1": -9.7, "ε2": 4.7}, "interband_ε2": {"0.5 eV": 71, "0.75 eV": 26, "1 eV": 18, "1.25 eV": 13, "1.5 eV": 9.7, "2 eV": 4.2, "3 eV": 1.7, "5 eV": 2.9}, "plasmonic_quality_−ε1/ε2_at_633_nm": 2.1, "colour_CIELAB": {"L*": 90, "a*": -2, "b*": 8, "C*": 8}, "sunlight_absorbed_by_an_opaque_piece_percent": 24, "daylight_through_a_10_nm_film_percent": 62, "width_of_hyperbolic_range_eV": 0.0, "absorption_of_a_small_sphere_in_water_um2_per_um3": {"400 to 700 nm": 75, "700 to 1350 nm": 5.2}, "mean_interband_ε2_from_800_to_2500_nm": 22}, "structure": {"cell": {"a": 5.343, "b": 15.989, "c": 5.455}, "sites": [["Ca", "2a", 0, 0, 0], ["Ca", "4i", 0, 0.3378, 0], ["Ca", "4j", 0, 0.1581, 0.5], ["Mg", "2c", 0.5, 0, 0.5]], "relaxed_in": "r²SCAN", "starting_structure": "a calculated one from the Alexandria database"}, "ground_state": {"method": "r²SCAN", "program": "dft", "energy_above_hull_meV_per_atom": 35, "magnetic_order": "none"}, "notes_on_the_results": {"notes": ["The free electrons' plasma energy is 3.83 eV (3.9 along a, 3.6 along b and 4.0 along c). The plasmon is given for light polarised along c, where the crystal conducts best. With the transitions between bands, the lowest plasmon lies at 4.36 eV, where that polarisation's ε₁ rises through zero and ε₂, with the free electrons' part, is 2.0. By axis, the lowest plasmons are: 4.35 eV along a, 4.36 eV along b and 4.36 eV along c.", "Up to 8 eV, the mean ε₂ of the transitions between bands has local peaks of 2.8 at 3.4 eV and 3.0 at 4.9 eV. For light polarised along c, the ε₂ of the transitions between bands is already over 1 at 0.3 eV, the lowest energy that is looked at, so no onset is given. It is over 1 at the plasmon, so no clear window, in which it would stay under 1, opens there.", "Between 0.5 and 5 eV, a small sphere of it in water absorbs with its most prominent peak at 2.83 eV, where its cross-section for each volume is 153 μm² per μm³ and ε is −3.4 + 1.9i for the polarisation that absorbs most. The sphere's plasmon needs ε₁ near −3.5 and a small ε₂.", "From 4.71 eV to 4.83 eV, ε₁ is negative for one polarisation and positive for another. But to count as hyperbolic it has to be larger in size than ε₂ in both, and no such range is 0.05 eV wide. Within that stretch it comes nearest at 4.75 eV, where ε is −0.17 + 3.1i along a, 0.13 + 2.9i along b and 0.16 + 2.8i along c.", "The remaining notes are on the crystal's structure and ground state.", "The crystal's relaxation moved far from the starting structure."]}, "run_times": {"this_property": ["r²SCAN single point with independent-particle optics (6 atoms, 240 k-points, 120-point k-mesh for the optics, 119 bands, k·p interpolation between the k-points): 70 s on 4 vCPUs (Intel Xeon)."]}}